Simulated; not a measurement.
{"formula": "Y2Ru2In3", "space_group": "C2/m", "property": "optical response and colour of a metal", "method": {"name": "r²SCAN", "program": "dft", "known_error": "In our tests on 21 metals, its reflectance near 633 nm missed the measured one by 4 percentage points in the median, but by 19 to 28 in copper, TiN and AuAl₂, and in an earlier test by 38 in VN."}, "notes": ["The spectrum is that of independent particles, without local fields or spin–orbit coupling. The free electrons' damping isn't calculated, but taken as 0.1 eV. The transitions between bands are smeared by 0.1 eV, and their lifetimes, which would smooth peaks and dips, are left out.", "A reflectance is a flat surface's at normal incidence, and the colour is that of its mirror reflection in daylight. They and ε are means over polarisations. The film is free-standing and has that mean ε, and the sunlight is AM1.5G. The sphere is far smaller than the wavelength, and a value for a range is a mean over photon energy. The dip is the lowest clear local minimum from 390 to 750 nm, and its place is only rough.", "The lowest plasmon is taken as the first energy at which ε₁ rises through zero with an ε₂ under 2, or under 5 if that zero is sharp. The strongest peak of energy loss can lie far higher. Over 8 eV ε₁ often grazes zero, so the plasmon can be many eV wide, and another zero could have counted. Its energy hasn't been tested against measurement."], "values": {"unscreened_plasma_energy_of_free_electrons_eV": 3.36, "least_unscreened_plasma_energy_over_polarisations_eV": 2.91, "polarisation_of_plasmon_and_onset": "in the direction in which the crystal conducts best", "lowest_plasmon_eV": 13.05, "interband_onset_eV": null, "reflectance_percent": {"450 nm": 52, "550 nm": 48, "633 nm": 48, "650 nm": 49}, "permittivity_at_633_nm": {"ε1": 1.6, "ε2": 15}, "dip_in_reflectance": {"wavelength_nm": 580, "reflectance_percent": 47}, "interband_ε2": {"0.5 eV": 58, "0.75 eV": 43, "1 eV": 35, "1.25 eV": 27, "1.5 eV": 21, "2 eV": 15, "3 eV": 13, "5 eV": 8.5}, "colour_CIELAB": {"L*": 75, "a*": 1, "b*": -4, "C*": 4}, "sunlight_absorbed_by_an_opaque_piece_percent": 44, "daylight_through_a_10_nm_film_percent": 27, "width_of_hyperbolic_range_eV": 0.0, "absorption_of_a_small_sphere_in_water_um2_per_um3": {"400 to 700 nm": 15, "700 to 1350 nm": 6.1}, "mean_interband_ε2_from_800_to_2500_nm": 35}, "structure": {"cell": {"a": 10.011, "b": 4.281, "c": 7.534, "beta": 110.88}, "sites": [["Y", "4i", 0.3484, 0, 0.2101], ["Ru", "4i", 0.363, 0, 0.8058], ["In", "2a", 0, 0, 0], ["In", "4i", 0.1347, 0, 0.4498]], "relaxed_in": "r²SCAN", "starting_structure": "a calculated one from the Alexandria database"}, "ground_state": {"method": "r²SCAN", "program": "dft", "energy_above_hull_meV_per_atom": 35, "magnetic_order": "none"}, "notes_on_the_results": {"notes": ["The free electrons' plasma energy is 3.36 eV (3.8 along b, 3.3 along c and 2.9 perpendicular to the bc plane). The plasmon is given for light polarised in the direction in which the crystal conducts best. That polarisation's ε₁ first rises through zero at 2.15 eV, but with an ε₂ of 14 that is too damped to count as a plasmon. The lowest zero that is sharp, or has little loss, is the plasmon at 13.05 eV.", "Up to 8 eV, the mean ε₂ of the transitions between bands has a local peak of 18 at 2.6 eV. For light polarised in the direction in which the crystal conducts best, the ε₂ of the transitions between bands is already over 1 at 0.3 eV, the lowest energy that is looked at, so no onset is given. A clear window, in which it stays under 1 just above the plasmon, is looked for only where the plasmon lies under 5 eV.", "At 633 nm, by axis, ε is −3.2 + 15i along b, 1.1 + 17i at 16° from c and 6.9 + 13i at 37° from a. Depending on the polarisation, the reflectance runs from 40 to 54%, a contrast of 13 points by the unrounded values.", "The absorption of a small sphere of it in water has no strong, clear peak between 0.5 and 5 eV, but rises to 62 μm² per μm³ by 5 eV. The sphere's plasmon needs ε₁ near −3.5 and a small ε₂.", "From 2.91 eV to 4.92 eV, ε₁ is negative for one polarisation and positive for another, and that is the widest of several such stretches. But to count as hyperbolic it has to be larger in size than ε₂ in both, and no such range is 0.05 eV wide. Within that stretch it comes nearest at 3.20 eV, where ε is −2.6 + 13i along b and 2.0 + 11i along c."]}, "run_times": {"this_property": ["r²SCAN single point with independent-particle optics (7 atoms, 400 k-points, 200-point k-mesh for the optics, 112 bands, k·p interpolation between the k-points): 90 s on 4 vCPUs (AMD EPYC)."]}}